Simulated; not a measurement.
{"material": "amorphous Hf₅₇Sr₄₃ oxide", "nominal_atomic_percent": {"Hf": 22.18, "O": 61.09, "Sr": 16.73}, "how_its_cells_were_made": "The learned potential PET-MAD-S 1.6 cooled 6 melts of about 99 atoms (starting temperature 4300 to 4500 K) at 95 to 99 K/ps, with its pressure corrected to DFT's, to 45% of their starting temperature, and then to 300 K in a few ps. VASP, in r²SCAN+rVV10 without spin, then relaxed each glass's atoms and volume at 0 K. Springs kept the hot anions from pairing. So fast a quench leaves more disorder than a real glass has, and the composition may really crystallise or unmix.", "cell": "Number 2 of 6. One cell's values scatter about the glass's.", "atoms_in_the_cell": {"Hf": 22, "O": 60, "Sr": 16}, "structure": {"method": "A learned potential's quench, last relaxed in r²SCAN+rVV10 by our DFT code.", "cubic_cell_side_angstrom": 11.435, "positions_angstrom": {"Hf": [[4.66, 7.71, 6.26], [0.14, 2.15, 9.49], [7.47, 4.13, 6.16], [8.42, 2.87, 9.18], [10.22, 5.23, 7.73], [4.47, 4.77, 5.1], [5.97, 8.54, 0.37], [2.91, 6.71, 2.7], [10.87, 2.22, 6.53], [5.34, 1.2, 5.09], [10.82, 10.28, 5.25], [0.98, 6.84, 10.53], [5.39, 2.34, 8.08], [2.82, 0.23, 6.99], [5.16, 9.29, 3.56], [10.3, 5.03, 3.86], [2.28, 10.25, 4.09], [7.99, 10.73, 2.93], [7.28, 3.01, 3.29], [3.33, 8.24, 9.05], [1.76, 3.78, 4.08], [3.13, 2.13, 10.36]], "O": [[1.94, 8.35, 3.32], [0.95, 1.11, 7.43], [4.52, 3.48, 9.51], [8.75, 3.87, 4.44], [3.45, 3.15, 0.57], [4.67, 7.7, 2.19], [10.66, 5.81, 5.83], [2.86, 7.5, 7.25], [3.24, 0.66, 4.96], [2.69, 4.05, 5.79], [1.39, 8.73, 10.15], [9.45, 10.5, 1.66], [4.3, 8.95, 10.79], [10.07, 2.51, 10.69], [9.99, 9.78, 7.02], [6.59, 6.75, 11.35], [8.75, 10.15, 4.58], [6.07, 11.07, 3.99], [6.21, 8.06, 4.86], [7.01, 1.23, 8.76], [9.2, 3.36, 7.01], [3.38, 1.67, 8.31], [6.97, 9.93, 10.9], [1.63, 2.38, 2.72], [0.98, 5.57, 3.53], [1.29, 0.77, 10.37], [7.18, 4.31, 1.87], [0.17, 6.32, 8.71], [5.34, 2.45, 3.49], [1.51, 3.48, 10.12], [2.9, 6.45, 9.79], [2.09, 6.48, 0.93], [5.09, 3.07, 6.23], [4.09, 0.56, 11.12], [6.8, 9.2, 2.21], [5.25, 8.29, 8.17], [7.22, 1.96, 5.39], [3.91, 9.38, 5.18], [9.01, 4.85, 9.34], [10.88, 6.59, 0.27], [7.41, 2.97, 10.83], [6.41, 4.73, 4.48], [5.21, 5.78, 6.72], [10.51, 3.92, 2.22], [8.22, 5.87, 6.9], [3.49, 4.7, 3.18], [10.16, 0.83, 5.33], [3.67, 6.66, 4.76], [10.88, 8.46, 4.59], [0.51, 10.86, 3.46], [8.02, 1.3, 2.44], [9.91, 1.33, 8.37], [2.94, 10.23, 8.38], [3.64, 10.42, 2.58], [5.09, 0.41, 6.97], [11.43, 3.25, 4.89], [6.84, 3.78, 8.09], [9.25, 6.57, 3.21], [0.11, 3.66, 7.92], [1.36, 10.25, 6.01]], "Sr": [[2.5, 10.31, 0.26], [8.27, 0.6, 11.4], [6.71, 6.17, 8.8], [5.46, 4.35, 0.16], [5.36, 10.74, 9.32], [9.12, 4.8, 0.39], [8.22, 0.12, 6.79], [10.75, 1.54, 2.94], [1.19, 7.21, 5.58], [2.48, 4.73, 8.17], [0.3, 10.28, 8.56], [10.82, 8.29, 2.2], [8.78, 7.78, 5.51], [3.76, 1.44, 2.12], [6.89, 6.48, 2.84], [1.23, 4.16, 1.0]]}}, "density": {"method": "The volume that VASP's r²SCAN+rVV10 gave after the learned potential's quench.", "known_error": "It was 4% from the measured density (root mean square) in 45 oxide glasses and dense films.", "g_per_cm3": 6.98}, "thermal_conductivity": {"method": "Calculated by the harmonic theory of Allen and Feldman, in r²SCAN+rVV10 without spin, by our plane-wave PAW DFT code. That relaxed the cell's atoms again at its volume, to 0.003 eV/Å, and found its force constants by perturbation theory, at 500 eV and Γ. They were interpolated to 4×4×4 wavevectors, with the long-ranged forces of the Born charges. A mode's diffusivity sums its couplings to the others by the heat flux, and we gave that sum's delta function a Gaussian's standard deviation of 0.96 meV, which is four spacings of the lower half of the modes. The modes have Bose–Einstein statistics, and the structure is frozen at every temperature. Anharmonicity, the long free paths of sound waves, any electrons' heat and a film's interfaces are left out.", "known_error": "It usually reads low, and it failed its check on films. For about 55 bulk oxide glasses at room temperature, it gave a median 0.8 of the measured value, and 0.65 to 1.1 for eight in ten. About a quarter of those were measured as diffusivities, which we multiplied by our own heat capacities. For 19 oxide and nitride films the median was 0.8 too, but that range was 0.5 to 1.6, and it predicted the changes between one laboratory's films no better than assuming none. In–Zn and In–Ga–Zn oxides read 0.45 to 0.75, and no oxide of Hf or Zr could be checked. Other temperatures are nearly unchecked, and the cold values can be much lower still, as Si₃N₄'s was at 100 K.", "at_300_k_w_per_m_k": 0.637, "along_x_y_and_z_at_300_k_w_per_m_k": [0.676, 0.589, 0.645], "by_temperature_w_per_m_k": {"100 K": 0.357, "150 K": 0.468, "200 K": 0.546, "250 K": 0.6, "300 K": 0.637, "400 K": 0.682, "500 K": 0.707, "600 K": 0.721}}, "dielectric_response": {"method": "Perturbation theory in r²SCAN+rVV10 by our DFT code, on a shifted 2×2×2 mesh, with the ions' part from the harmonic modes at Γ. One soft mode can dominate that part in a cell.", "known_error": "These weren't themselves checked against measurements. In 356 oxide cells both constants were a median 2% above those of a method in VASP, whose static constant erred by about 25% against measured oxides. That one was 1.6 to 1.8 times too high for five of nine films with much La or Zr, and only 0.4 to 0.6 of the four highest measured constants, those of Nb₂O₅, SrTa₂O₆, LaLuO₃ and a bismuth borate.", "electronic_dielectric_constant": 3.62, "static_dielectric_constant": 14.3, "mean_born_charges_e": {"Hf": 4.5, "O": -2.32, "Sr": 2.52}}, "run_times": ["r²SCAN+rVV10 relaxation, perturbation theory with a field and Allen–Feldman sums in our DFT code (98 atoms): 837 s on 16 vCPUs (AMD EPYC)."]}